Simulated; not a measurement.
{"formula": "Cs2HgSe2", "space_group": "Pbam", "property": "an insulator's optical gap, which is its quasiparticle gap less the exciton's binding", "method": {"name": "G₀W₀ with the Bethe–Salpeter equation, starting from the crystal as relaxed in r²SCAN+rVV10", "program": "dft", "as_run": ["Optical gap by G₀W₀ and the Bethe–Salpeter equation, in the DFT code, from r²SCAN's states on its structure from r²SCAN+rVV10. Spin–orbit coupling, phonons and the ions' screening are left out."], "by_quantity": ["optical gap: G₀W₀ and the Bethe–Salpeter equation, for the lowest exciton, which may be dark or indirect"], "in_general": "The lowest singlet exciton's binding energy is taken off G₀W₀'s gap from r²SCAN, which copper can make 1 eV too low. Spin–orbit coupling, phonons and the ions' screening are left out. The result missed 45 measured optical gaps above 3 eV by 0.4 eV on average, against HSE06's 0.8. It was 0.3 eV too high in d⁰ and f⁰ oxides under 5 eV, probably partly because our basis is incomplete, and averaged 0.3 too low above 5 eV. The DFT code calculates the quasiparticle levels and solves the equation. Our own scripts extrapolate both in k-points and basis, subtract the binding from the gap, and use the Wannier–Mott formula for an exciton that is too wide.", "caveats": ["No parameter was fitted to measurement, but r²SCAN is G₀W₀'s usual start here because it came nearest to measured gaps in tests, which may have included this crystal."]}, "notes": ["Optical gap by G₀W₀ and the Bethe–Salpeter equation, in the DFT code, from r²SCAN's states on its structure from r²SCAN+rVV10. Spin–orbit coupling, phonons and the ions' screening are left out."], "values": {"optical_gap_by_G₀W₀_and_the_Bethe–Salpeter_equation_in_eV": 3.01, "energy_of_the_lowest_direct_exciton_by_G₀W₀_and_the_Bethe–Salpeter_equation_in_eV": 3.04, "excess_of_the_least_direct_gap_over_the_band_gap_by_G₀W₀_before_the_exciton_in_eV": 0.03, "binding_energy_of_the_exciton_that_the_optical_gap_counts_in_eV": 0.73, "band_gap_by_G₀W₀_before_the_exciton_in_eV": 3.74, "is_found_to_have_a_dark_or_weak_lowest_exciton_with_no_bright_line_within_0.4_eV_(counted_as_no_if_its_brightness_isn't_calculated)": true}, "structure": {"cell": {"a": 8.221, "b": 10.265, "c": 4.734}, "sites": [["Cs", "4g", 0.1057, 0.3314, 0], ["Hg", "2b", 0, 0, 0.5], ["Se", "4h", 0.2282, 0.5933, 0.5]], "relaxed_in": "r²SCAN+rVV10", "starting_structure": "a measured one from the Crystallography Open Database"}, "notes_on_the_results": {"notes": ["Band gap by G₀W₀: 3.74 eV, indirect, from the zone-boundary point k = (0.5, 0, 0) to Γ. The least direct gap is 3.77 eV, at Γ. Other k-points, in another valley or along a flat band, lie so near an edge in energy that whether the gap is direct is too close to tell. Taken at face value, the valence band is 0.02 eV lower at the zone-boundary point k = (0.5, 0.5, 0) than at the zone-boundary point k = (0.5, 0, 0). Here k is in the reciprocal axes of the conventional cell.", "On r²SCAN's bands, all moved by one shift, the equation binds the lowest singlet exciton by 0.76 eV below the least direct gap, with an electronic permittivity of 3.52 in the random-phase approximation, after numerical corrections to the 0.73 and 0.72 eV that meshes of 54 and 105 k-points give. On G₀W₀'s own levels, by a run on a coarse mesh, that becomes 0.73 eV.", "The lowest singlet is dark, with an oscillator strength under 0.0001 per nm³. It sets the optical gap all the same, since it can still absorb a little, by itself or with a phonon. The first bright line lies about 455 meV above it.", "Optical gap: 3.01 eV, with a numerical error of about 0.06 eV. The binding energy is taken off the band gap, which lies a little under the least direct one.", "Spin–orbit coupling narrows r²SCAN's gap by 0.09 eV, which isn't included."], "on_the_method": {"uncertainty_of_the_calculation": {"optical gap": "0.06 eV"}}}, "run_times": {"this_calculation": ["G₀W₀@r²SCAN quasiparticle energies with their ground state, 4 runs (10 atoms): from 15 s (2 k-points, 977 bands, 100 eV screening cutoff) to 92 s (2 k-points, 1,993 bands, 165 eV screening cutoff) on 4 vCPUs (AMD EPYC), summing to 3.1 min.", "G₀W₀@r²SCAN quasiparticle energies with their ground state (10 atoms, 16 k-points, 977 bands, 100 eV screening cutoff): 1.9 min on 16 vCPUs (Intel Xeon).", "G₀W₀@r²SCAN quasiparticle energies with their ground state (10 atoms, 2 k-points, 3,873 bands, 260 eV screening cutoff): 74 s on 60 vCPUs (AMD EPYC).", "r²SCAN+rVV10 single point with band energies (10 atoms, 45 k-points, bands at 2 k-points): 7 s on 4 vCPUs (AMD EPYC).", "r²SCAN single point, 2 runs (10 atoms): 19 s (45 k-points) and 20 s (96 k-points) on 4 vCPUs (AMD EPYC).", "r²SCAN single point with band energies, 2 runs (10 atoms): 10 s (45 k-points, bands at 54 k-points) and 16 s (96 k-points, bands at 53 k-points) on 16 vCPUs.", "r²SCAN single point with band energies, 4 runs (10 atoms): from 7 s (45 k-points, bands at 1 k-point) to 19 s (45 k-points, bands at 7 k-points) on 4 vCPUs (AMD EPYC), summing to 54 s.", "r²SCAN DFPT permittivity and Born charges with their ground state (10 atoms, 60 k-points, 240-point k-mesh for the field's response in a reduced basis): 4.3 min on 16 vCPUs (Intel Xeon).", "BSE@r²SCAN singlet and triplet excitons with their ground state and RPA screening, 5 runs (10 atoms): from 60 s (16 k-points, 10 valence and 6 conduction bands, 321 empty bands in the screening, 50 eV screening cutoff) to 9.2 min (105 k-points, 10 valence and 6 conduction bands, 321 empty bands in the screening, 50 eV screening cutoff) on 16 vCPUs (Intel Xeon), summing to 23 min.", "BSE@G₀W₀@r²SCAN singlet exciton with its quasiparticle energies and ground state (10 atoms, 54 k-points, 10 valence and 6 conduction bands, 907 empty bands in the screening, 100 eV screening cutoff): 27 min on 16 vCPUs (AMD EPYC).", "r²SCAN+SOC single point with band energies (10 atoms, 45 k-points, with a search for the band edges over many further k-points): 13 s on 16 vCPUs (AMD EPYC).", "Together these used 17 vCPU-hours."]}}